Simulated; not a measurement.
{"formula": "BeI2", "space_group": "I4_1/acd", "property": "relaxed structure and ground state", "method": {"name": "r²SCAN-L", "program": "VASP 6.6.1", "in_general": "The crystal is relaxed with density functional theory in VASP, a plane-wave PAW code, using r²SCAN-L, a meta-GGA functional that takes the density's Laplacian in place of the orbitals' kinetic energy, with spin. DFT starts from a learned potential's guess (PET-MAD or PET-OMat) where that lies near the starting structure, and from the starting structure too where the guess goes far. A few collinear magnetic orders are tried wherever a moment survives, and the relaxation keeps the starting symmetry unless such an order lowers it. All this is at 0 K, for perfectly ordered crystals, without zero-point energy, spin–orbit coupling, a Hubbard U or long-range dispersion forces. VASP gives the energies, forces and stresses, and our own optimiser moves the atoms and the cell, with the stress corrected for the finite cutoff. With moments it converges badly in VASP at these settings. In our tests on 16 small magnets a tenth of its runs failed, and only four crystals had a result after four or more hours on 16 CPUs. Four elements that it doesn't take here converged in it to energies that seem too low by over 0.1 eV per atom, and a compound could do the same.", "caveats": ["Spin–orbit coupling, which is left out, may narrow this gap. In our tests on 207 iodides, pooled over methods from PBE and r²SCAN to hybrids and G₀W₀, it took 0.2 eV off the gap in the median, and up to 0.5.", "In our tests this functional took one or more elements, which it isn't run on, to energies that seem too low by over 0.1 eV per atom. A compound could do the same."]}, "values": {"volume_Å3_per_atom": 35.26, "density_g_per_cm3": 4.13, "formation_energy_eV_per_atom": -0.63, "band_gap_eV": 4.41, "least_direct_gap_eV": 4.41, "magnetic_order": "none"}, "structure": {"origin_choice": 2, "cell": {"a": 12.639, "c": 21.19}, "sites": [["Be", "32g", 0.0868, 0.1262, 0.3113], ["I", "16d", 0, 0.25, 0.0088], ["I", "16e", 0.1904, 0, 0.25], ["I", "32g", 0.0359, 0.029, 0.8758]], "relaxed_in": "r²SCAN-L", "starting_structure": "a measured one from the Crystallography Open Database", "before_relaxation": {"space_group": "I4_1/acd", "origin_choice": 2, "cell": {"a": 12.19, "c": 21.325}, "sites": [["Be", "32g", 0.094, 0.127, 0.3118], ["I", "16d", 0, 0.25, 0.0073], ["I", "16e", 0.2057, 0, 0.25], ["I", "32g", 0.0277, 0.0202, 0.8757]]}}, "measured": ["Measured at an unlisted temperature: a = 12.190 Å and c = 21.325 Å (Zhurnal Neorganicheskoi Khimii 45, 1619, 2000; COD 1526855). The relaxed volume is 6.8% larger. In the measured cell, the relaxed fractional coordinates put every atom within 0.19 Å of its measured place."], "notes_on_the_results": {"notes": ["Relaxed BeI₂: space group I4_1/acd, 48 atoms in the primitive cell, 35.26 Å³ per atom, 4.13 g/cm³", "Neighbours: Be has 4 I at 2.40 to 2.44 Å [BeI₄ tetrahedron, angles 103 to 113°]. I1 has 2 Be at 2.42 Å (104° apart). I2 has 2 Be at 2.44 Å (115° apart). I3 has 2 Be at 2.40 and 2.43 Å (104° apart). The shortest Be–Be distance is 3.82 Å.", "Formation energy: −0.630 eV per atom, from hcp Be (space group P6_3/mmc) and solid I₂ (space group Cmce).", "Magnetism: no moments survive from a start with parallel spins.", "Band gap (r²SCAN-L): 4.41 eV, direct, at Γ. Spin–orbit coupling, which is left out, may narrow this gap. In our tests on 207 iodides, pooled over methods from PBE and r²SCAN to hybrids and G₀W₀, it took 0.2 eV off the gap in the median, and up to 0.5."]}, "run_times": {"this_calculation": ["The learned potential PET-MAD, first guess at the structure, which DFT may not use (48 atoms): 15 s on 4 vCPUs (AMD EPYC).", "VASP, r²SCAN-L single point (48 atoms, 9 k-points, spin-polarised, light settings): 11 min on 16 vCPUs (AMD EPYC).", "The learned potential PET-OMat, finite-difference Hessian to precondition DFT's relaxation, 3 runs (48 atoms): 8 to 14 s each on 4 vCPUs, summing to 31 s.", "VASP, r²SCAN-L relaxation, 2 runs (48 atoms): 29 min (4 k-points, 3 steps) and 36 min (9 k-points, 4 steps) on 16 vCPUs (AMD EPYC).", "VASP, r²SCAN-L relaxation (48 atoms, 16 k-points, 3 steps): 29 min on 32 vCPUs (AMD EPYC).", "VASP, r²SCAN-L single point with band energies (48 atoms, 2×2×2 k-mesh, bands at 26 k-points): 34 min on 16 vCPUs (AMD EPYC).", "Together these used 45 vCPU-hours."]}}